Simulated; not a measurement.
{"formula": "SrAgBi", "space_group": "P6_3/mmc", "property": "electron–phonon coupling and superconductivity", "method": {"name": "An attempt at harmonic phonons and their coupling to the electrons by linear response in PBEsol, with spin–orbit coupling", "program": "dft", "known_error": "In our tests on 11 heavy superconductors it gave 0.4 to 3.4 times the measured transition temperatures, and typically 0.8 times."}, "notes": ["The second relaxation and the linear response have no dispersion forces.", "The second relaxation has no spin–orbit coupling.", "It's in PBEsol since we don't run r²SCAN's linear response with spin–orbit coupling."], "caution": "The crystal's structure or ground state is in some doubt; see the notes after the results.", "structure": {"cell": {"a": 4.879, "c": 8.596}, "sites": [["Sr", "2a", 0, 0, 0], ["Ag", "2c", "1/3", "2/3", 0.25], ["Bi", "2d", "1/3", "2/3", 0.75]], "relaxed_in": "r²SCAN+rVV10", "starting_structure": "a measured one from the Crystallography Open Database"}, "values": {"electron_phonon_coupling_lambda": null, "superconducting_temperature_K": null}, "ground_state": {"method": "r²SCAN+rVV10", "program": "dft", "energy_above_hull_meV_per_atom": 0, "magnetic_order": "none"}, "notes_on_the_results": {"notes": ["No value is given. In PBEsol it has an imaginary harmonic phonon, of 4.0i meV at Γ. The crystal may distort, or be held by its atoms' own motion, or the functional may be wrong. A mode this small can also come from too few k-points. In that phonon, Ag has 77% of the atoms' mean square displacement and Bi 23%. That displacement is 100% along c. Of the mean square motion between Ag and its nearest neighbours (Bi), nearly all is across the bonds. For the linear response, the crystal was first relaxed again in PBEsol, where its volume is 1.7% smaller.", "The remaining notes are on the crystal's structure and ground state.", "The ground state's bands, in r²SCAN+rVV10, touch or overlap only slightly, and that functional can close a real gap."]}, "run_times": {"this_property": ["PBEsol single point, 2 runs (6 atoms): 5 s (75 k-points) and 9 s (600 k-points) on 4 vCPUs (AMD EPYC).", "PBEsol relaxation (6 atoms, 320 k-points, 5 steps): 10 s on 4 vCPUs (AMD EPYC).", "PBEsol+SOC DFPT electron–phonon coupling with its ground state, Boltzmann resistivity and Eliashberg equations, stopped early after an imaginary phonon (6 atoms, 144 k-points, 18-point q-mesh): 2.7 min on 60 vCPUs (AMD EPYC).", "Together these used 2.7 vCPU-hours."]}}